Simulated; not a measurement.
{"film": "amorphous In₂O₃", "defect": "one added H", "series": "Added H atoms in amorphous In₂O₃, from site to site", "method": "Plane-wave PAW DFT in our DFT code, at the one k-point (¼, ¼, ¼) and at the film's own fixed lattice. r²SCAN found the structures, with the middle of a smooth cutoff at 330 eV in the searches and then at 540 eV. HSE06, DD-PBE0 and HISS are single points at those structures, at 510 eV. DD-PBE0 has 1/ε∞ = 0.243 of exact exchange, by the film's calculated ε∞, and HISS is a double range-separated hybrid. An even number of electrons was relaxed without spin, and then tested for a lower magnetic state in r²SCAN, but in the hybrids only at saddles with a narrow gap. \"HSE06, relaxed\" is no single point, but has each structure converged again in HSE06. At each charge DFT relaxed starting structures about the site, and for a full shell that stayed there a learned potential proposed more. The lowest form at the site was taken, which needn't be the lowest in the cell. Where hops were searched, it then settled, step by step, into any lower minimum that it reaches with its electrons kept, either over less than 0.2 eV or, if that minimum is no hop away, by a way no higher than its lowest hop. Values are for the settled form unless they say otherwise. H was searched throughout one sphere, of radius 3.5 Å about an O, so its forms lie at different places. At +1 it's a hydroxyl. At −1 it was searched as H⁻ on metal, and separately as a hydroxyl beside two electrons that metals trap within 4.2 Å of the H, and a level takes the lower of those in each method unless it says otherwise. That second search mostly began by drawing two metals together as the O between them made way. It had no learned potential, hops or settling, so how fast its form arises is unknown, and charge 0 wasn't started from it. A formation energy has the Fermi level at the conduction edge, counts O from ½O₂ and H from ½H₂ at rest, and has Kumagai and Oba's correction for a charge's images. A level (q/q′) is the Fermi level at which those charges tie. Levels are counted from the same method's conduction edge in the perfect cell, with its atoms at rest, so a negative one is in the gap and a positive one in the band. That edge is at Γ, from a 2×2×2 mesh. Electrons that spread over more than a quarter of the atoms are the band's, and give no value. Atoms' shares and charges, lengths and harmonic wavenumbers are r²SCAN's. A free energy adds the ideal gas and three modes for each atom that comes or goes, and no other change in the film's vibrations or edges. To see whether the glass itself had relaxed, each full shell's form was undone, with any missing O put back in the best of up to 25 holes. A form one hop away wasn't, and may include such a gain. It's the end of one of the lowest few hops, and others may end lower. In, Ga and Zn count as bonded to O within 2.65, 2.35 and 2.5 Å, and to H within 2.45, 2.2 and 2.25. A bond to O is broken or made if it passes that by 0.15 Å on both sides. Coordinates are in Å from the O, the vacant site, the H or the middle of two H.", "film's_making": "The film is modelled by 7 cubic, periodic and stoichiometric cells of 180 atoms, with no surface and no hydrogen of their own. A learned potential cooled each from a melt, at 30 K/ps from 1,900 to 700 K, at no pressure. Most compositions were cooled more slowly, but those like this one then tend to crystallise. 5 more of this film's cells were dropped for beginning to crystallise. r²SCAN relaxed the cells to zero pressure, though a cube keeps a shear stress of about 1 GPa, and aged them: it put a vacancy (neutral, and +2) or a proton at each O, or a hydride beside each metal atom, relaxed, undid that and relaxed again, and kept any form that was over 0.04 eV lower with no O–O or metal–metal bond. A wider search can still find lower ones. A sputtered or ALD film isn't made so, and its structure may differ.", "known_errors": "At 34 sites r²SCAN's search was repeated with twice the effort and another seed. Of their 60 forms, 49 kept their energy within 0.05 eV. Seven came out lower, by up to 0.4 eV (about 30% of r²SCAN's gap), and four higher, by up to 0.75. Forms in five compositions were relaxed again in cells eight times as large, in r²SCAN at the lower cutoff and with no new search. Some bare vacancies then gave their electrons to the band, and fell by 0.4 to 1.5 eV (30% of r²SCAN's gap or more), so the small cell can hold forms that a film wouldn't. They were all three neutral ones whose filled level lay within 0.3 eV of the conduction edge, three of 13 from there to 0.7, and seven of nine at +1 within 0.6, but none of 13 deeper forms. With electrons kept at the defect, 39 levels moved by 0.05 eV (root mean square; 4% of that gap), and 81 formation energies by 0.06, but 20 others, in which more than five atoms move over 0.5 Å, by 0.18 (15%). At the same structures, 16 r²SCAN levels differed in VASP by 0.04 eV, and 40 formation energies by 0.07 (root mean squares; 3 and 5% of the gap). From each method's conduction edge, 29 levels lay on average 0.57 eV higher in r²SCAN than in the RPA with G₀W₀'s edge, and 0.40 higher in HSE06 (19 and 14% of G₀W₀'s gap). DD-PBE0's and HISS's differed from the RPA's by 2 and 5% of it (root mean squares), though their gaps are 17% wider. Those tests were made before the hydroxyl was searched at −1. With about twice the starts its energy stayed within 0.05 eV at 17 of 24 sites, fell at six, by up to 0.3 eV (about 25% of r²SCAN's gap), and rose at one, by 0.4. A site then also starts from the whole cell's other minima, which lowered about one in eight, by a median of 0.3 eV and up to 1.2. Others may be missed by as much. In cells eight times as large, 20 forms with two electrons trapped beside one H were relaxed again too. Five of the nine whose filled level lay over r²SCAN's conduction edge or within 0.3 eV of it gave them to the band, but none of 11 deeper ones. With their electrons kept, their levels moved by 0.05 eV (root mean square; 3% of r²SCAN's gap). With the hydroxyl, 13 r²SCAN levels differed in VASP by 0.02 eV (2% of the gap), and 11 lay on average 0.57 eV over the RPA's, HSE06's 0.36 over, DD-PBE0's 0.04 under and HISS's 0.06 over (19, 12, 1 and 2% of G₀W₀'s gap). The correction for images puts its whole charge at the H, which by a model of two point charges lowers its level by about 0.02 eV.", "lab_check": "We found no measured thermodynamic level or formation energy of this defect in an amorphous film, so those and their trends with composition are unchecked. r²SCAN and HSE06 make H a shallow donor in crystalline ZnO, In₂O₃ and β-Ga₂O₃, as H or muonium is observed to be, while DD-PBE0 and HISS put its (+1/−1) level 0.3 eV under β-Ga₂O₃'s conduction edge. In dense amorphous InGaZnO₄ each method makes the lowest H⁺ stabler than the lowest H⁻ up to the conduction edge, in all eight cells, and in HSE06 no neutral atom was stable at any of 58 sites, as measured carriers and muons imply. A hydroxyl beside two trapped electrons, which was searched after that check, is stabler than the cell's lowest H⁺ at the edge in one of them in DD-PBE0 and HISS, and in none in r²SCAN or HSE06. With no bar set, H⁻'s filled level there (at the 50 or so sites where it stood out from the valence band) was on average 27% shallower in HSE06 than a measured state that grows with H but may be OH's, and 3 to 6% deeper in HISS and DD-PBE0. Five of hydrogen's harmonic wavenumbers in crystalline ZnO and In₂O₃ were 5.3% from measured ones in r²SCAN (root mean square, with the stretches' anharmonicity taken out), which just misses our bar of 5%. HSE06's gap of amorphous InGaZnO₄ is 21% under measured ones, and DD-PBE0's and HISS's are 8 to 9% over.", "cell": {"atoms": "In72 O108", "side_Å": 13.55, "film's_density_g/cm³": 6.77}, "site": "cell 2, site 152, an O that was chosen at random, apart from its cell's others", "cell's_gap_eV": {"r²SCAN": 1.09, "HSE06": 2.04, "DD-PBE0": 2.66, "HISS": 2.96, "HSE06, relaxed": 2.1}, "calculated_static_permittivity_in_the_correction": 15.9, "charges": [{"charge": "+1", "starting_structures": "56, of which 14 went to another place or bonding", "hydrogen_is": "a hydroxyl", "hydrogen": [{"nearest_O_Å": 0.978, "next_O_Å": 2.04, "between_those_O_Å": 2.76, "nearest_O's_metals": "In at 2.19 Å (5 O), In at 2.25 Å (5 O), In at 2.54 Å (6 O)", "Bader_charge_e": 0.59}], "from_the_chosen_site_Å": 3.11, "film's_change": {"furthest_move": "O by 0.27 Å"}, "atoms_within_3.5_Å_xyz": "H 0.00 0.00 0.00; O 0.79 0.27 0.50; O -0.46 -1.84 -0.75; In 1.63 -1.96 -0.36; In 1.77 1.56 -1.06; In 0.26 0.03 2.62; O 0.16 1.63 -2.30; O 2.40 -0.46 -1.63; O -1.24 1.51 2.37; O -0.95 -1.70 2.40; In -2.01 -2.28 0.59; O -3.06 -0.51 0.33; O -1.67 2.91 -0.03; In -2.95 1.50 0.99", "H's_wavenumbers_cm⁻¹": [3523, 1044, 720], "formation_energy_eV": {"r²SCAN": -1.54, "HSE06": -1.46, "DD-PBE0": -1.18, "HISS": -1.15, "HSE06, relaxed": -1.42}, "of_which_the_images'_correction_in_r²SCAN_eV": 0.09, "to_add_for_a_free_energy_eV": {"for its H, against 0.05 bar of H₂": {"100 °C": 0.44}}}, {"charge": "0", "searched_without": "any start from the hydroxyl beside trapped electrons, which with one electron may be a form too, and the lowest", "starting_structures": "2, of which 2 gave electrons to the conduction band", "no_form": "r²SCAN found none here, and the hybrids weren't tried."}, {"charge": "−1", "searched_as": "H⁻ on metal", "starting_structures": "45, of which 16 gave electrons to the conduction band and 5 went to another place or bonding", "hydrogen_is": "H on metal", "hydrogen": [{"nearest_O_Å": 2.505, "its_metals": "In at 1.84 Å (5 O), In at 1.99 Å (4 O)", "Bader_charge_e": -0.44}], "from_the_chosen_site_Å": 3.08, "film's_change": {"furthest_move": "O by 0.57 Å", "move_over_0.5_Å": "2 O", "bonds_made": "1 In–O"}, "atoms_within_3.5_Å_xyz": "H 0.00 0.00 0.00; In -1.12 0.89 -1.15; In -0.77 -0.14 1.83; O 0.63 -1.69 1.73; O 0.51 2.27 -1.13; O -2.52 -0.24 0.65; In 2.49 -1.08 0.80; O 2.55 1.11 0.67; O -0.55 1.99 2.00; O -0.88 -2.46 -1.22; O 0.00 0.10 -3.07; In 1.10 2.86 0.76; O 2.35 -1.75 -1.33; In 0.59 -1.89 -2.58; O -2.53 -0.21 -2.15; In -2.88 -1.80 -0.85", "H's_wavenumbers_cm⁻¹": [1468, 1010, 627], "highest_filled_Kohn–Sham_level_with_over_8%_on_H,_where_near_or_over_the_valence_edge_eV": {"r²SCAN": -0.79, "HSE06": -1.63, "DD-PBE0": -2.25, "HISS": -2.45, "HSE06, relaxed": -1.67}, "formation_energy_eV": {"r²SCAN": 1.5, "HSE06": 1.45, "DD-PBE0": 1.16, "HISS": 1.11, "HSE06, relaxed": 1.4}, "of_which_the_images'_correction_in_r²SCAN_eV": 0.09, "to_add_for_a_free_energy_eV": {"for its H, against 0.05 bar of H₂": {"100 °C": 0.31}}}, {"charge": "−1", "searched_as": "a hydroxyl beside two trapped electrons", "starting_structures": "93, of which 69 gave electrons to the conduction band, 6 trapped their charge elsewhere in the film and 1 went to another place or bonding", "hydrogen_is": "a hydroxyl", "hydrogen": [{"nearest_O_Å": 0.983, "next_O_Å": 1.76, "between_those_O_Å": 2.56, "nearest_O's_metals": "In at 2.34 Å (6 O), In at 2.37 Å (6 O), In at 2.38 Å (5 O), In at 2.48 Å (6 O)", "Bader_charge_e": 0.6}], "trapped_electrons": {"of_the_highest_filled_level": "In with 3 O has 26% (and gains 0.77 e), In with 4 O has 11% (and gains 0.32 e)", "closest_of_those_metals": "In–In at 2.93 Å, against 3.51 in the perfect film"}, "from_the_chosen_site_Å": 2.94, "film's_change": {"furthest_move": "O by 3.67 Å", "move_over_0.5_Å": "2 O and 1 In", "bonds_broken": "4 In–O", "bonds_made": "7 In–O"}, "atoms_within_3.5_Å_xyz": "H 0.00 0.00 0.00; O -0.45 -0.84 0.21; O -0.49 1.60 -0.54; O 1.80 0.58 1.10; In -2.21 0.39 -0.79; In 1.45 -1.71 1.24; In 0.27 2.30 1.25; O -0.85 -0.32 -2.56; In -1.61 -0.70 2.29; In -0.28 -2.24 -1.83; In 0.46 1.55 -2.44; O 1.59 -2.48 -0.97; O -1.49 1.42 2.38; In 2.83 1.25 -0.75; O -0.38 -2.36 2.34; O -3.27 -0.72 0.92", "H's_wavenumbers_cm⁻¹": [3365, 995, 947], "trapped_electrons'_Kohn–Sham_level_eV": {"r²SCAN": -0.17, "HSE06": -0.66, "DD-PBE0": -1.26, "HISS": -1.16, "HSE06, relaxed": -0.69}, "formation_energy_eV": {"r²SCAN": 1.14, "HSE06": 1.22, "DD-PBE0": 0.93, "HISS": 1.22, "HSE06, relaxed": 1.16}, "of_which_the_images'_correction_in_r²SCAN_eV": 0.06, "to_add_for_a_free_energy_eV": {"for its H, against 0.05 bar of H₂": {"100 °C": 0.45}}, "relaxed_at_+1,_in_r²SCAN_at_the_lower_cutoff": {"over_the_form_given_at_+1_eV": 1.72, "film's_furthest_atom_from_its_first_place_Å": 3.68}}], "level_(+1/−1)_from_the_conduction_edge_eV": {"r²SCAN": 1.34, "HSE06": 1.34, "DD-PBE0": 1.06, "HISS": 1.13, "HSE06, relaxed": 1.29}, "that_level_with_each_form_at_−1_eV": {"searched as H⁻ on metal": {"r²SCAN": 1.52, "HSE06": 1.45, "DD-PBE0": 1.17, "HISS": 1.13, "HSE06, relaxed": 1.41}, "searched as a hydroxyl beside two trapped electrons": {"r²SCAN": 1.34, "HSE06": 1.34, "DD-PBE0": 1.06, "HISS": 1.18, "HSE06, relaxed": 1.29}}, "stable_charge_at_the_conduction_edge,_before_any_hop": {"r²SCAN": "+1", "HSE06": "+1", "DD-PBE0": "+1", "HISS": "+1", "HSE06, relaxed": "+1"}, "those_methods_agree_on_it": true, "notes": ["In the second form at −1, in r²SCAN, the highest filled level lies over the conduction edge or within 0.3 eV of it, so in a larger cell the band may take its electrons.", "In the second form at −1, the search's lowest form didn't keep its electrons at the full cutoff, so this is the next that did, which lay 0.98 eV higher in the search.", "In the second form at −1, a start whose charge was trapped further off, and so doesn't count as this defect's, lay 0.2 eV lower in the search.", "In the second form at −1, the film doesn't go back once the defect is undone, but in r²SCAN stays 2.17 eV over where it began."], "note_on_the_runs": "A run of rough relaxations has up to four, with the time of all and the steps of the longest.", "run_times": ["rough r²SCAN relaxations of a search, in our DFT code, 32 runs (180 to 181 atoms): 54 to 639 s each on 8 vCPUs (AMD EPYC, Intel Xeon).", "relaxations with a learned potential, and not DFT, 2 runs (181 atoms): 9 s each on one shared H100.", "r²SCAN relaxation and single point, in our DFT code, 6 runs (180 to 181 atoms): 180 to 928 s each on 8 vCPUs (AMD EPYC, Intel Xeon).", "single points in HSE06, DD-PBE0, HISS, with the search for lower states, in our DFT code, 3 runs (180 to 181 atoms): 42 to 50 s each on one H200.", "HSE06 relaxation and single point, in our DFT code, 3 runs (180 to 181 atoms): 24 to 32 s each on one H200.", "r²SCAN force constants by finite differences, in our DFT code, 3 runs (181 atoms): 354 to 582 s each on 8 vCPUs (AMD EPYC).", "the molecule H₂ in each method, in our DFT code (2 atoms): 69 s on one H200.", "rough r²SCAN relaxations of a search, in our DFT code, 27 runs (180 to 181 atoms): 154 to 2,200 s each on 4 vCPUs (AMD EPYC, Intel Xeon).", "single points in HSE06, DD-PBE0, HISS, with the search for lower states, in our DFT code (181 atoms): 44 s on one H100.", "HSE06 relaxation and single point, in our DFT code (181 atoms): 28 s on one H100.", "single points in r²SCAN, HSE06, DD-PBE0, HISS, with the search for lower states, in our DFT code (180 atoms): 145 s on one H200.", "single points in HSE06, with the search for lower states, in our DFT code (180 atoms): 43 s on one H200."]}